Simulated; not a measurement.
{"formula": "La2RuSi", "space_group": "Amm2", "property": "relaxed structure and formation energy", "method": {"name": "r²SCAN", "program": "dft", "known_error": "On alloys and other crystals with few anions or none in our tests, it missed measured formation enthalpies by 0.05 eV per atom and volumes by 1.5% on average. Its competing phases and elements may have used any of our builds. Put on one zero, their energies agreed within 0.13 meV per atom in nine of ten, but about one magnetic run in fifty ended in another state."}, "notes": ["A learned potential took the relaxation's first steps, and DFT finished it. No distortion of lower symmetry was looked for, except any that an order of spins or orbitals brings, so the crystal may be unstable against one.", "The hull is built from a list of measured and predicted phases of these elements, in the same method. Most of those were relaxed by a learned potential and then loosely by DFT, which in a few left the potential's cell as it was.", "In our tests the cohesive energies of 22 transition metals missed by 0.4 eV per atom on average, and a compound carries its elements' errors in proportion.", "The states at the Fermi level are averaged over about 0.1 eV.", "A label such as La1 counts that element's sites, in the structure's order.", "The formation energy is relative to double hcp La, hcp Ru and diamond Si.", "Our list of phases has no other structure of this formula, so none was compared."], "values": {"formation_energy_eV_per_atom": -0.566, "energy_above_hull_meV_per_atom": 101, "cohesive_energy_eV_per_atom": 5.27, "band_gap_eV": 0.0, "states_at_fermi_level_per_eV_per_atom": 0.55, "unenhanced_sommerfeld_coefficient_mJ_per_K2_per_mol_of_atoms": 1.29, "density_g_per_cm3": 6.7, "volume_Å3_per_atom": 25.2, "magnetic_order": "none", "dimensions_of_bonding": 3, "is_polar": true, "nearest_neighbours_Å": {"Ru–Si": 2.46, "La–Ru": 3.01, "La–Si": 3.09}, "neighbours": {"La1": "4 Si at 3.12 Å, 3 Ru (1 at 3.32 and 2 at 3.38 Å) and 8 La (2 at 3.74, 2 at 3.87 and 4 at 3.98 Å)", "La2": "4 Ru at 3.01 Å, 3 Si (2 at 3.09 and 1 at 3.71 Å) and 8 La (2 at 3.74, 2 at 3.87 and 4 at 3.98 Å)", "Ru": "2 Si at 2.46 Å (104° apart) and 7 La (4 at 3.01, 1 at 3.32 and 2 at 3.38 Å)", "Si": "2 Ru at 2.46 Å (104° apart) and 7 La (2 at 3.09, 4 at 3.12 and 1 at 3.71 Å)"}, "shortest_distances_of_other_pairs_Å": {"Ru–Ru": 3.87, "Si–Si": 3.87}, "lowest_mixture_of_other_formulas": [{"formula": "LaRuSi", "space_group": "P4/nmm", "share_of_atoms": 0.536, "formation_energy_eV_per_atom": -0.846, "structure_is_from": "the Materials Project"}, {"formula": "La5RuSi2", "space_group": "Pbam", "share_of_atoms": 0.286, "formation_energy_eV_per_atom": -0.595, "structure_is_by_analogy": true}, {"formula": "La4Ru", "space_group": "I4_1/amd", "share_of_atoms": 0.179, "formation_energy_eV_per_atom": -0.244, "structure_is_from": "Alexandria"}], "energy_above_that_mixture_meV_per_atom": 101}, "structure": {"cell": {"a": 3.874, "b": 4.431, "c": 11.743}, "sites": [["La", "2a", 0, 0, 0], ["La", "2b", 0.5, 0, 0.2723], ["Ru", "2a", 0, 0, 0.7171], ["Si", "2b", 0.5, 0, 0.5886]], "relaxed_in": "r²SCAN", "before_relaxation": {"source": "a calculated one from the Alexandria database", "space_group": "Amm2", "cell": {"a": 3.924, "b": 4.433, "c": 11.508}, "sites": [["La", "2a", 0, 0, 0], ["La", "2b", 0.5, 0, 0.2744], ["Ru", "2a", 0, 0, 0.7172], ["Si", "2b", 0.5, 0, 0.5863]]}}, "notes_on_the_results": {"notes": ["No lower state came from starting with parallel or opposed spins."]}, "run_times": {"relaxation_and_ground_state": ["The learned potential PET-MAD, first guess at the structure, which DFT may not use (4 atoms): 15 s on 4 vCPUs (AMD EPYC).", "r²SCAN single point, 11 runs: from 5 s (4 atoms, 336 k-points, light settings) to 22 s (8 atoms, 162 k-points, spin-polarised, light settings) on 4 vCPUs (AMD EPYC), summing to 2.4 min.", "r²SCAN relaxation (4 atoms, 400 k-points, 7 steps): 27 s on 4 vCPUs (AMD EPYC).", "r²SCAN relaxation (4 atoms, 2,160 k-points, 5 steps): 30 s on 16 vCPUs (AMD EPYC).", "r²SCAN single point with band energies (4 atoms, 448 k-points, bands at 316 k-points): 23 s on 4 vCPUs (AMD EPYC).", "Together these used 22 vCPU-minutes."]}}